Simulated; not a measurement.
{"formula": "TiPN3", "space_group": "C2/c", "property": "dielectric response", "method": {"name": "r²SCAN perturbation theory, at 0 K", "program": "dft", "known_error": "In our tests against measurements, in r²SCAN, electronic permittivities over 5, in transition metals' compounds, were typically 16% too high (12 crystals)."}, "notes": ["In our tests on crystals that have gaps under 1.5 eV and no Pb or Bi, the electronic permittivity was up to 40% off.", "The indices and the reflectance, at normal incidence, hold well below the gap and above the vibrations, and the polarisability is by Clausius and Mossotti's relation. A single permittivity is a mean over directions, and the single index and the reflectance follow from the mean electronic permittivity. The principal indices are listed lowest first, and the birefringence is their spread.", "Tensors have x along a and y in the plane of a and b, and a Born tensor is that of the atom at its site's listed position, with a row for each direction of the field. An element's sites are numbered in the structure's order.", "The listed frequencies are harmonic, at Γ and transverse, with each degenerate set given once, and a negative one is imaginary. Stability away from Γ wasn't calculated."], "caution": "Some of these results are doubtful; see the notes after them.", "structure": {"cell": {"a": 9.349, "b": 8.65, "c": 4.965, "beta": 101.72}, "sites": [["Ti", "4e", 0, 0.104, 0.25], ["Ti", "4e", 0, 0.7156, 0.25], ["P", "8f", 0.2004, 0.413, 0.2936], ["N", "8f", 0.12, 0.0953, 0.6386], ["N", "8f", 0.1197, 0.2656, 0.1309], ["N", "8f", 0.1455, 0.4355, 0.5913]], "relaxed_in": "r²SCAN", "starting_structure": "a calculated one from the Materials Project"}, "values": {"static_permittivity": null, "electronic_permittivity": 9.57, "ionic_permittivity": null, "refractive_index": 3.09, "principal_refractive_indices": [2.928, 3.054, 3.287], "birefringence": 0.359, "reflectance_below_the_gap": 0.262, "electronic_polarisability_Å3_per_formula_unit": 8.69, "static_permittivity_tensor": null, "electronic_permittivity_tensor": [[8.58, 0, 0.1], [0, 9.33, 0], [0.1, 0, 10.8]], "born_charges_e": [{"site": "Ti1", "mean": 5.99, "tensor": [[4.27, 0, -0.24], [0, 6.44, 0], [-1.27, 0, 7.25]]}, {"site": "Ti2", "mean": 6.28, "tensor": [[4.81, 0, -0.7], [0, 6.23, 0], [0.36, 0, 7.79]]}, {"site": "P", "mean": 4.8, "tensor": [[5.63, 0.73, 0.78], [0.16, 4.24, 0.01], [0.84, 0.65, 4.52]]}, {"site": "N1", "mean": -3.91, "tensor": [[-4.42, 0.24, -0.53], [0.18, -3.43, 0.35], [-0.29, -0.13, -3.88]]}, {"site": "N2", "mean": -3.73, "tensor": [[-2.62, -1.47, -0.44], [-1.42, -3.91, 0.1], [-0.71, 0.13, -4.66]]}, {"site": "N3", "mean": -3.29, "tensor": [[-3.14, -0.44, 0.66], [-0.73, -3.24, -0.5], [0.6, -0.43, -3.49]]}], "infrared_active_frequencies_cm-1": [-66, 113, 186, 277, 303, 336, 355, 357, 394, 442, 444, 463, 470, 494, 534, 549, 613, 634, 670, 698, 772, 832, 879, 887, 960, 985, 1004], "permittivity_that_each_adds": null, "other_optical_frequencies_cm-1": [92, 141, 159, 191, 219, 255, 280, 336, 351, 369, 385, 392, 442, 445, 472, 491, 538, 540, 589, 602, 640, 672, 736, 749, 840, 887, 894, 905, 981, 1022], "highest_polar_longitudinal_frequency_cm-1": 1075}, "ground_state": {"method": "r²SCAN", "program": "dft", "energy_above_hull_meV_per_atom": 76, "magnetic_order": "none"}, "notes_on_the_results": {"notes": ["The least direct gap is only 1.24 eV in r²SCAN, whose gaps are usually too narrow, so the electronic permittivity and the figures that grow with it may be too large. In our tests r²SCAN's ε∞ was 7% above measurement in GaAs, but 29% in Cu₂O, whose band edge has d states.", "The static permittivity is too unsure to count as a result. A vibration at Γ is imaginary, at 66i cm⁻¹, so in r²SCAN the crystal would distort, unless zero-point motion or heat holds it. The ions' response holds only at a minimum. Moving the atoms along the vibration at 66i cm⁻¹ would lower the space group to Cc. From the electrons and the real vibrations alone, the static permittivity would be 114 along b, and from 24.7 to 39.5 in the plane of a and c, with a mean of 59.6. That leaves out a polar vibration that came out imaginary or at zero, so a real crystal's value may be far higher for a field along that vibration's dipole.", "The lowest optical vibration's kinetic energy is 74% Ti and 17% N, and the highest one's 86% N and 14% P.", "By site, the lowest vibration's kinetic energy is 53% Ti1 and 21% Ti2.", "The structure's symmetry forbids piezoelectricity.", "The remaining notes are on the crystal's structure and ground state.", "Started from a learned potential's guess instead, DFT relaxes the crystal into another form, with space group C2/c and 10.47 Å³ per atom, which is 76 meV per atom lower.", "The crystal lies 76 meV per atom above another structure of this formula, one from our own calculations in space group C2/c too but with its atoms arranged differently.", "At its size, the gap in r²SCAN is typically 20 to 40% too narrow, by our tests, and can be under half the real one."]}, "run_times": {"this_property": ["r²SCAN DFPT Γ-point phonons, permittivity and Born charges with their ground state (20 atoms, 120 k-points, further k-points of its own for the field's response): 63 s on 16 vCPUs (Intel Xeon)."]}}